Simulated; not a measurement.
{"formula": "CaAl2Te4", "space_group": "P4/nbm", "property": "Seebeck coefficient against doping and temperature", "of": {"carriers": "electrons"}, "method": {"name": "Boltzmann equation at a constant relaxation time, on r²SCAN's bands with spin–orbit coupling and without rVV10", "program": "The DFT code and BoltzTraP2 26.3.1", "known_error": "In our only tests with gaps over 1 eV in r²SCAN, on three oxides and TiCoSb, whose gaps reach 2.2 eV, it fell short of all 14 measured coefficients, typically by a third. Our checks add no k-points between the lines that a note describes, so a value can occasionally be off by several times what they show, above all where many bands cross near an edge, as in a supercell."}, "notes": ["Each mass is that of one parabolic band with as many electrons and the same conductivity or Seebeck coefficient.", "The values without an axis are for grains of all orientations side by side.", "While one sign of carrier conducts, the coefficient depends on how the relaxation time changes with energy, and not on its length. The second set of values has scattering in proportion to the density of states, which in doped crystals missed measurements by more, nearly always falling short, and sometimes had the wrong sign.", "Doping only moves the Fermi level in the static crystal's bands, which is crude at 10²¹ per cm³. Phonon drag and polarons are left out, and whether the crystal can be so doped or so heated isn't calculated.", "The remaining notes are on the crystal's structure and ground state.", "The gap in r²SCAN+rVV10 is typically 20 to 30% too narrow, by our tests.", "With spin–orbit coupling a gap in r²SCAN+rVV10 is usually too narrow, so it needn't be nearer the real one than the gap without."], "caution": "Some of these results are doubtful; see the notes after them.", "values": {"net_doping_per_cm3": [1e+18, 1e+19, 1e+20, 1e+21], "seebeck_coefficient_microvolt_per_K": {"300 K": [-340, -163, -71, null], "600 K": [-463, -274, -129, null], "900 K": [-540, -346, -176, -64]}, "seebeck_coefficient_with_scattering_by_density_of_states_microvolt_per_K": {"300 K": [-282, -104, -30, null], "600 K": [-373, -183, -59, null], "900 K": [-439, -246, -91, 25]}, "seebeck_coefficient_by_axis_microvolt_per_K": {"a": {"300 K": [-338, -161, -67, null], "600 K": [-456, -267, -121, null], "900 K": [-530, -336, -167, -56]}, "c": {"300 K": [-342, -167, -76, null], "600 K": [-471, -283, -137, null], "900 K": [-552, -358, -188, -70]}}, "conductivity_over_relaxation_time_1e18_per_ohm_m_s": {"300 K": [0.096, 0.93, 7.9, null], "600 K": [0.087, 0.86, 7.7, null], "900 K": [0.079, 0.78, 7.2, 44]}, "conductivity_over_relaxation_time_by_axis_1e18_per_ohm_m_s": {"a": {"300 K": [0.085, 0.82, 6.6, null], "600 K": [0.075, 0.73, 6.3, null], "900 K": [0.065, 0.64, 5.7, 31]}, "c": {"300 K": [0.12, 1.1, 11, null], "600 K": [0.11, 1.1, 11, null], "900 K": [0.11, 1.0, 10, 71]}}, "undoped_seebeck_coefficient_microvolt_per_K": {"900 K": -412}, "undoped_seebeck_coefficient_with_scattering_by_density_of_states_microvolt_per_K": {"900 K": -836}, "undoped_seebeck_coefficient_by_axis_microvolt_per_K": {"a": {"900 K": -359}, "c": {"900 K": -482}}, "undoped_conductivity_over_relaxation_time_1e18_per_ohm_m_s": {"900 K": 0.00039}, "undoped_conductivity_over_relaxation_time_by_axis_1e18_per_ohm_m_s": {"a": {"900 K": 0.00034}, "c": {"900 K": 0.00051}}, "undoped_carriers_of_each_sign_per_cm3": {"900 K": 3600000000000000.0}, "fermi_level_above_the_conduction_band_bottom_eV": {"300 K": [-0.03, 0.04, 0.2, null], "600 K": [-0.13, 0.0, 0.18, null], "900 K": [-0.27, -0.08, 0.14, 0.49]}, "conductivity_mass_in_electron_masses": {"300 K": [0.29, 0.3, 0.36, null], "600 K": [0.32, 0.33, 0.37, null], "900 K": [0.36, 0.36, 0.39, 0.64]}, "seebeck_mass_in_electron_masses": {"300 K": [0.3, 0.32, 0.52, null], "600 K": [0.39, 0.41, 0.53, null], "900 K": [0.48, 0.49, 0.56, 0.73]}, "highest_power_factor_over_relaxation_time_1e10_W_per_m_K2_s": {"300 K": 4.0, "600 K": 13, "900 K": 25}, "doping_at_that_power_factor_per_cm3": {"300 K": 1e+20, "600 K": 2e+20, "900 K": 3e+20}, "seebeck_coefficient_at_that_power_factor_microvolt_per_K": {"300 K": -71, "600 K": -102, "900 K": -121}, "with_a_coefficient_of_at_least_100_microvolt_per_K": {"highest_power_factor_over_relaxation_time_1e10_W_per_m_K2_s": {"300 K": 3.4}, "doping_at_that_power_factor_per_cm3": {"300 K": 4e+19}, "seebeck_coefficient_at_that_power_factor_microvolt_per_K": {"300 K": -101}}, "gap_of_these_bands_eV": 1.59}, "structure": {"origin_choice": 2, "cell": {"a": 8.08, "c": 6.703}, "sites": [["Ca", "2a", 0.25, 0.25, 0], ["Al", "2c", 0.75, 0.25, 0], ["Al", "2d", 0.75, 0.25, 0.5], ["Te", "8m", 0.0725, 0.9275, 0.2474]], "relaxed_in": "r²SCAN+rVV10", "starting_structure": "a calculated one, made by putting other elements into a structure from the Materials Project or the Crystallography Open Database and relaxing it with the learned potential PET-OMat"}, "ground_state": {"method": "r²SCAN+rVV10", "program": "dft", "energy_above_hull_meV_per_atom": 7, "magnetic_order": "none"}, "notes_on_the_results": {"notes": ["The bands have a gap of 1.59 eV, against a gap of 1.72 eV without spin–orbit coupling.", "Within 0.3 eV of their bottom, the conduction bands have minima at Γ (one valley) and at Z (one valley, 0.12 eV higher). Valleys with a barrier of under 15 meV between them count as one. Where two bands cross, the interpolation can make the crossing look like a valley.", "The sums count the calculated bands' states within 1.2 eV of the band edges, with BoltzTraP2's limit on the Fermi function's argument (fd._FD_XMAX) set to 60. For the second set, our script finds the mean squared velocity at each energy in bins of 0.005 meV, on up to eight randomly shifted k-meshes.", "BoltzTraP2 interpolated the bands from 324 k-points that symmetry leaves distinct, and misses further points near the edges by about 1 meV. The crystal's lattice planes lie up to 8.1 Å apart, so each k-point near a band edge was put on a line of 16 across the zone, at right angles to those planes. As a check, the sums were repeated with lines of half as many, with other random shifts. That changes the given tables of Seebeck coefficients and conductivities by 3% or less, with a coefficient's size taken as at least 86 μV/K and at most 500.", "The undoped values hang on the gap, and the coefficient above all on the assumption that electrons and holes have the same relaxation time. At 900 K they hold only for a perfect crystal, since a real one's defects can outnumber so few carriers. At 300 and 600 K so few carriers cross the gap that they aren't given.", "A null Seebeck coefficient at one doping is where the Fermi level would lie over 0.5 eV beyond the gap, which wasn't calculated.", "The highest power factor is sought among the dopings of 10¹⁷ to 10²¹ per cm³ that give the coefficient the carriers' own sign, and leave the Fermi level within 0.5 eV of the gap. At 300 K its coefficient is under 100 μV/K in size, so the carriers' own conduction of heat would leave a poor thermoelectric."]}, "run_times": {"this_property": ["r²SCAN single point, 2 runs (14 atoms): 10 s (24 k-points) and 15 s (96 k-points) on 4 vCPUs (AMD EPYC).", "r²SCAN single point with band energies (14 atoms, 24 k-points, bands at 53 k-points): 12 s on 16 vCPUs (AMD EPYC).", "r²SCAN single point with band energies (14 atoms, 24 k-points, bands at 28 k-points): 20 s on 4 vCPUs (AMD EPYC).", "r²SCAN+SOC single point with band energies, 3 runs (14 atoms, 24 k-points): from 34 s (bands at 18 k-points) to 1.8 min (bands at 90 k-points) on 16 vCPUs (Intel Xeon), summing to 3.9 min.", "r²SCAN+SOC single point with band energies (14 atoms, 24 k-points, bands at 173 k-points): 1.8 min on 16 vCPUs (Intel Xeon).", "BoltzTraP2, band interpolation and Boltzmann transport, 2 runs (14 atoms, 10 bands): 8 s (254 irreducible k-points) and 10 s (324 irreducible k-points) on 4 vCPUs (AMD EPYC).", "BoltzTraP2, band interpolation and search for valleys (14 atoms, 10 bands, 157 irreducible k-points): 2 s on 4 vCPUs (Intel Xeon).", "Together these used 98 vCPU-minutes."]}}